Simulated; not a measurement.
{"formula": "Sr2CuAsN", "space_group": "P2_1/m", "property": "plasma frequency and Fermi velocity", "method": {"name": "r²SCAN", "program": "The DFT code and BoltzTraP2 26.3.1", "known_error": "In our tests on 28 metals, its plasma frequencies missed the measured ones by 13% in the median and were mostly too high, most of all in the magnets Fe and FeSn, at 1.7 and 2.6 times the measured."}, "notes": ["BoltzTraP2 interpolated the bands from 700 irreducible k-points. The sums over the Fermi surface are at 300 K, without spin–orbit coupling. The plasma frequency is Drude's, unscreened. All electrons are taken to have one mean free path λ, which isn't calculated. Correlations that make electrons heavier are left out."], "values": {"plasma_frequency_eV": 1.82, "rms_fermi_velocity_1e5_m_per_s": 2.6, "resistivity_times_mean_free_path_1e-16_ohm_m2": 40.5, "lowest_plasma_frequency_eV": 0.52, "highest_plasma_frequency_eV": 2.9, "resistivity_times_mean_free_path_along_best_axis_1e-16_ohm_m2": 16.2, "resistivity_times_mean_free_path_along_worst_axis_1e-16_ohm_m2": 353}, "structure": {"cell": {"a": 6.835, "b": 3.847, "c": 8.824, "beta": 109.03}, "sites": [["Sr", "2e", 0.1981, 0.25, 0.3788], ["Sr", "2e", 0.2086, 0.25, 0.9684], ["Cu", "2e", 0.5335, 0.25, 0.7536], ["As", "2e", 0.6851, 0.25, 0.3017], ["N", "2e", 0.8207, 0.25, 0.8287]], "relaxed_in": "r²SCAN", "starting_structure": "a calculated one from the Alexandria database"}, "ground_state": {"method": "r²SCAN", "program": "dft", "energy_above_hull_meV_per_atom": 59, "magnetic_order": "none"}, "notes_on_the_results": {"notes": ["The plasma frequency is 2.90 eV along b, 1.12 at 4° from the normal to the bc plane and 0.52 at 4° from c, with a root mean square of 1.82. On their own k-mesh, these sums have 0.41 states per eV and atom at the Fermi level.", "The resistivity times λ is 16.2 × 10⁻¹⁶ Ω m² along b, 104 at 7° from the normal to the bc plane and 353 at 7° from c, with a harmonic mean of 40.5."]}, "run_times": {"this_property": ["r²SCAN single point with band energies, 5 runs (10 atoms, 200 k-points): from 7 s (bands at 100 k-points) to 23 s (bands at 700 k-points) on 16 vCPUs (AMD EPYC), summing to 67 s.", "BoltzTraP2, band interpolation and Boltzmann transport, 3 runs (10 atoms, 5 bands): from 4 s (100 irreducible k-points) to 5 s (700 irreducible k-points) on 4 vCPUs (AMD EPYC), summing to 13 s.", "Together these used 19 vCPU-minutes."]}}